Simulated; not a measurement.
{"formula": "Nd2Mo2O7", "space_group": "I4_1/a", "property": "magnetic ordering temperature, exchange couplings and magnons", "method": {"name": "r²SCAN+U (U = 2.7 eV on Mo) fit to collinear orders' energies, with a classical Monte Carlo", "program": "Our DFT code and UppASD 6.0.2", "known_error": "On oxides and fluorides with a U it was mostly too low, and came within a quarter of the measured ordering temperature for 7 of 9 in our first test but only 1 of 11 in a second, where it gave 0.1 to 2 times the measured one, and it was far too high for a ferromagnetic iodide."}, "notes": ["The couplings are from the energies of collinear orders, with the relaxed crystal held. 18 runs were made, in cells of up to 44 atoms. The k-meshes have 32 to 64 points.", "The Curie–Weiss temperature is much rougher than an ordering temperature, and can have the wrong sign where couplings compete.", "A coupling's neighbours are the number of such pairs that an atom of its first site has, on average.", "With the same couplings, quantum spins S would have mean-field and Curie–Weiss temperatures (S + 1)/S times as large as these classical ones.", "With a U the couplings and magnons may still be too strong. Classical spins order too low, which can hide that in the temperature.", "The remaining notes are on the crystal's structure and ground state.", "Nd is calculated as trivalent, with its 4f electrons held in the core, so their moment and levels are left out. Its PAW file is pslibrary's, regenerated with an added f projector that was set by agreement with VASP.", "The gap in r²SCAN+U may be too narrow, but a U on Mo or W can also open a gap in a crystal that is really a metal.", "r²SCAN+U can choose the wrong magnetic order, or give one to a crystal that really has none.", "With a U, an order of the d orbitals can distort a crystal far more than it really does."], "values": {"curie_temperature_without_4f_moments_K": 167, "mean_field_temperature_without_4f_moments_K": 253, "curie_weiss_temperature_without_4f_moments_K": 253, "model_keeps_the_order": true, "magnon_bandwidth_meV": 93, "spin_wave_stiffness_meV_Å2": 153, "exchange_stiffness_pJ_per_m": 1.7, "mean_spins_with_what_they_induce_μB": {"Mo": 2.0}, "chief_couplings": [{"pair": "Mo–Mo", "distance_Å": 3.72, "neighbours": 6, "J_meV": 10.8}, {"pair": "Mo–Mo", "distance_Å": 6.44, "neighbours": 4, "J_meV": -0.2}, {"pair": "Mo–Mo", "distance_Å": 6.44, "neighbours": 4, "J_meV": 0.18}, {"pair": "Mo–Mo", "distance_Å": 7.44, "neighbours": 2, "J_meV": 0.6}, {"pair": "Mo–Mo", "distance_Å": 7.44, "neighbours": 2, "J_meV": -0.3}]}, "structure": {"origin_choice": 2, "cell": {"a": 7.445, "c": 10.508}, "sites": [["Nd", "8c", 0, 0, 0], ["Mo", "8d", 0, 0, 0.5], ["O", "4a", 0, 0.25, 0.125], ["O", "8e", 0, 0.25, 0.4189], ["O", "16f", 0.2063, 0.0412, 0.6318]], "relaxed_in": "r²SCAN+U (U = 2.7 eV on Mo)", "starting_structure": "a calculated one from the Materials Project"}, "measured": ["The measured magnetic order is ferrimagnetic, non-collinear, with the net Nd moment opposite to Mo's, at 1.6 K, by neutron diffraction, on a single crystal (Yasui et al., arXiv:cond-mat/0211369, 2002). The calculation holds the 4f electrons of Nd in the core, and so leaves out their moments. Where those moments order, they can change the other spins' order too, so the calculated order may be one that the real crystal has only when it is warmer.", "The measured Curie temperature of its Mo atoms is 93 K, on a single crystal (quoted by Yasui et al., arXiv:cond-mat/0211369, 2002).", "A real order can be non-collinear, or repeat over a longer distance than any of the few arrangements that are calculated."], "ground_state": {"method": "r²SCAN+U", "program": "our DFT code", "energy_above_hull_meV_per_atom": 0, "magnetic_order_without_4f_moments": "ferromagnetic"}, "notes_on_the_results": {"notes": ["They are fitted to E = −Σ J e·e over pairs of unit vectors, so a positive J favours parallel spins. There are 11 couplings, out to 7.4 Å, which take in those of longer bonds. Of the couplings, 5 are too small to tell from none, and taken as none. The fit misses the energies by 0.10 meV per spin, where those energies span 47 meV per spin. The 4f spins of Nd are left out, since those electrons are held in the core. So these results are for the other spins alone. In the real crystal the 4f spins couple to those, which can change the order, its temperature and its magnons, most where the other spins' own couplings are weak.", "All of one atom's couplings add up to: Mo +65.5 meV.", "In the model this order is stable against every small turn, so no spiral, canting or other order lies lower.", "The magnons are from linear spin-wave theory without anisotropy. Their stiffness is the geometric mean of three principal values that run from 140 to 180 meV Å².", "The remaining notes are on the crystal's structure and ground state.", "The crystal's relaxation began in space group Fd-3m with 22 atoms in the primitive cell, and didn't keep that symmetry.", "The gap depends on the magnetic order: on the k-points of the final runs in r²SCAN+U, an order with opposed spins at +15.4 meV per Mo has a gap about 0.3 eV wider than the given order's."]}, "run_times": {"this_property": ["Our DFT code, r²SCAN+U single point, 17 runs (spin-polarised): from 15 s (22 atoms, 4×4×4 k-mesh) to 99 s (44 atoms, 32 k-points) on 16 vCPUs (AMD EPYC), summing to 15 min.", "Our DFT code, r²SCAN+U single point (22 atoms, 4×4×4 k-mesh, spin-polarised): 21 s on 4 vCPUs (AMD EPYC).", "UppASD, classical Heisenberg Monte Carlo temperature scan with the model's ground state and spin waves (4 spins and 36 couplings per cell, supercells of some thousands of spins): 17 s on 16 vCPUs (AMD EPYC).", "Together these used 4.1 vCPU-hours."]}}